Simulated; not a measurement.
{"fragment": "RhI3", "formula": "RhI3", "face": "Rh(111)", "about": "Part of a network of reactions for the thermal atomic layer deposition of Rh on itself. The slab was cut from the crystal at rev-vdW-DF2's lattice (a = 3.811 Å), and is 6.6 Å thick, with its lowest 50% of atoms held. In rev-vdW-DF2's tests of this slab with Cl, CO and an adatom, a finer k-mesh than the energies' moved an energy of adsorption by up to 0.01 eV (0.6%), a wider cell (where the site was the same) by 0.04 eV (2.1%), and more held layers by 0.06 eV (3.0%), where the percentages are of those energies' mean size. The clean slab has no moment in rev-vdW-DF2, but r²SCAN+rVV10 has a magnetic state that is 3 meV an atom lower, which isn't used.", "method": "Plane-wave PAW DFT. rev-vdW-DF2 made the structures and vibrations, from starts that learned potentials proposed, and r²SCAN+rVV10, optB88-vdW and RPBE are single points on those structures. optB88-vdW is close kin to rev-vdW-DF2, so their agreement shows little, and RPBE has no dispersion, so it binds large fragments too weakly. A star marks what is adsorbed. Each fragment is alone in its cell on a clean face, where a film that grows is crowded and rough. Energies are electronic, with no zero-point energy unless they say so. The slab is Rh64, with its lowest 32 atoms held, in a cell of 1.01 nm² by 22.5 Å, with a dipole correction. Its k-mesh is 2×2 shifted for structures and 3×3 shifted for energies, which are extrapolated from a Gaussian smearing of 0.2 eV. Each energy had a search for lower electronic states. rev-vdW-DF2's also tested for a magnet, and the other methods have spin only where it found one. Free molecules and solids were relaxed in rev-vdW-DF2 too, in cells and meshes of their own, and each method has one cutoff for them and the slab. Atoms count as bonded within 1.22 times the sum of their covalent radii plus 0.1 Å, and hollows of different stacking aren't told apart. Wavenumbers are with the slab held still, so by the reduced mass the stretch of a bond to one of its atoms is too low, by up to about half where that atom is much the lighter.", "search": "The learned potential PET-MAD relaxed 112 starts, which were made by docking it at random sites. It then tried 64 changes to the lowest. Another learned potential relaxed 144 more starts. DFT relaxed 5 of the proposed structures.", "known_errors": ["Against 9 binding energies of H, O and small molecules on Ru, Rh and Ir, derived from measurements, the mean absolute error was 0.33 eV (29% of the mean size) in rev-vdW-DF2, 0.49 (43%) in r²SCAN+rVV10, 0.33 (29%) in optB88-vdW and 0.29 (25%) in RPBE. In rev-vdW-DF2, all of them were too strong. RPBE's error is mostly that of NH₃ and two alkanes, which it binds too weakly or not at all. In rev-vdW-DF2, 7 differences between them of over 0.2 eV (0.61 on average) were 25% off, and 100% had the right sign. So rev-vdW-DF2 missed our pass mark (0.2 eV and 25%, with differences under 50% off and 85% right in sign). Trends between faces are barely tested. No measured case had a halogen, a precursor or a large ligand, or was on Mo or a compound.", "In all 26 whole reactions that were checked against tabulated enthalpies (of metal halides, carbonyls and RuO₄), all four methods put the way from the gaseous precursor to the film too far uphill, by a mean 1.6 to 1.9 eV a molecule (47% to 57% of the mean size). Their spread doesn't show this error, and how it's shared among the steps is unknown.", "A random 75 early fragments were searched again, about three times as hard and from another seed. In rev-vdW-DF2 that found a state over 0.1 eV lower (3% of a mean formation energy) in 6 of them, by at most 0.8 eV. The larger ones among them had had about 50 to 65 starts on PET-MAD, where later ones have 112."], "first_starts_that_became_something_else_on_PET-MAD": {"RhI2* + I*": 1}, "adsorption_energy_eV": {"reaction": "RhI3(g) → RhI3*", "rev-vdW-DF2": -6.63, "r²SCAN+rVV10": -7.36, "optB88-vdW": -6.37, "RPBE": -4.36, "range": "3.00 eV, 49% of their mean size (0.99 eV without RPBE)", "signs": "agree"}, "formation_energy_eV": {"reaction": "Rh(solid) + 3 HI(g) → RhI3* + 1.5 H2(g)", "rev-vdW-DF2": -5.54, "r²SCAN+rVV10": -6.23, "optB88-vdW": -5.48, "RPBE": -3.63, "range": "2.60 eV, 50% of their mean size (0.75 eV without RPBE)", "signs": "agree"}, "desorption": {"about": "Whole, by detailed balance with an ideal gas, assuming that every collision sticks with no barrier, on 15 sites a nm². It may react sooner. The adsorbate's atoms vibrate harmonically on a rigid slab, with imaginary modes and those under 50 cm⁻¹ raised to that, which understates the entropy of what is loosely bound.", "°C": [200, 300, 400], "rev-vdW-DF2_zero_point_change_on_adsorbing_eV": 0.02, "free_energy_of_adsorption_at_10_Pa_eV": {"rev-vdW-DF2": [-5.16, -4.87, -4.59], "r²SCAN+rVV10": [-5.9, -5.6, -5.32], "optB88-vdW": [-4.9, -4.61, -4.32], "RPBE": [-2.9, -2.61, -2.32]}, "log10_rate_constant_per_s": {"rev-vdW-DF2": [-51.4, -39.3, -30.8], "r²SCAN+rVV10": [-59.2, -45.8, -36.3], "optB88-vdW": [-48.7, -37.0, -28.9], "RPBE": [-27.3, -19.4, -13.9], "range": [31.9, 26.4, 22.4], "range_without_RPBE": [10.5, 8.8, 7.4]}}, "in_rev-vdW-DF2": {"bonded": "Rh to 3 Rh; I to 3 Rh (×3)", "bonds_to_the_slab_Å": {"Rh1–Rh(s)": [2.64, 2.67, 2.68], "I2–Rh(s)": [2.65, 2.77, 2.85], "I3–Rh(s)": [2.65, 2.78, 2.8], "I4–Rh(s)": [2.65, 2.77, 2.79]}, "own_bonds_Å": {"Rh1–I2": 2.68, "Rh1–I3": 2.68, "Rh1–I4": 2.69}, "bader_charge_e": -0.04, "bader_charges_e": {"Rh1": -0.04, "I2": -0.01, "I3": -0.0, "I4": -0.0}, "work_function_eV": {"clean": 5.43, "with_it": 4.57}, "d_band_centre_of_the_bonded_atoms_when_clean_eV": -1.77, "largest_move_of_a_slab_atom_Å": 0.07, "wavenumbers_cm-1": "34 42 57 61 61 103 109 110 115 143 146 160", "poses_and_their_eV_above_it_on_the_structures_mesh": [["Rh to 3 Rh; I to 3 Rh (×3)", 0.0], ["Rh to 3 Rh; I to 3 Rh (×3)", 0.23]], "structure_Å": "Rh1 0.00 0.00 2.16; I2 -2.67 -0.21 2.27; I3 1.23 2.38 2.26; I4 1.51 -2.23 2.26; Rh(s) 1.42 0.72 0.01; Rh(s) 0.02 -1.59 0.01; Rh(s) -1.29 0.79 0.00; Rh(s) -2.67 -1.63 0.03; Rh(s) -4.01 0.78 0.07; Rh(s) 0.01 3.13 0.03; Rh(s) 2.78 3.08 0.06; Rh(s) 2.81 -1.58 0.03; Rh(s) 1.39 -3.95 0.06"}, "run_times": ["a search for a fragment's poses with the learned potential PET-MAD (68 atoms): 316 s on 16 vCPUs (AMD EPYC).", "relaxations with a learned potential, and not DFT (68 atoms): 6 s on one shared H100.", "rev-vdW-DF2 relaxation of a slab, 6 runs (64 to 68 atoms): 27 to 201 s each on 16 vCPUs (AMD EPYC).", "rev-vdW-DF2 single point on a slab, with a search for lower electronic states, 3 runs (64 to 68 atoms): 21 to 430 s each on 16 vCPUs (AMD EPYC).", "r²SCAN+rVV10 single point on a slab, with a search for lower electronic states, 2 runs (64 to 68 atoms): 103 to 152 s each on 16 vCPUs (AMD EPYC).", "optB88-vdW single point on a slab, with a search for lower electronic states, 2 runs (64 to 68 atoms): 43 to 58 s each on 16 vCPUs (AMD EPYC).", "RPBE single point on a slab, with a search for lower electronic states, 2 runs (64 to 68 atoms): 26 to 42 s each on 16 vCPUs (AMD EPYC).", "rev-vdW-DF2 force constants of an adsorbate by finite differences in the DFT code (68 atoms): 272 s on 16 vCPUs (AMD EPYC)."]}